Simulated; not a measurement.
{"formula": "LiSr2AgO4", "space_group": "P4/mmm", "property": "relaxed structure and formation energy", "method": {"name": "r²SCAN", "program": "dft", "known_error": "On oxides and halides in our tests, it missed measured formation enthalpies by 0.07 eV per atom and volumes by 1% on average. Its competing phases and elements may have used any of our builds. Put on one zero, their energies agreed within 0.13 meV per atom in nine of ten, but about one magnetic run in fifty ended in another state."}, "notes": ["A learned potential took the relaxation's first steps, and DFT finished it. No distortion of lower symmetry was looked for, except any that an order of spins or orbitals brings, so the crystal may be unstable against one.", "The hull is built from a list of measured and predicted phases of these elements, in the same method. Most of those were relaxed by a learned potential and then loosely by DFT, which in a few left the potential's cell as it was.", "In our tests the cohesive energies of 22 transition metals missed by 0.4 eV per atom on average, and a compound carries its elements' errors in proportion.", "The formation energy is relative to bcc Li, fcc Ag, fcc Sr (ferromagnetic in r²SCAN, unlike the real metal; the moments lower that metal by about 8 meV per Sr atom) and O₂ molecules.", "Our list of phases has no other structure of this formula, so none was compared.", "In our tests on oxides and fluorides of Cu or Ag that is beyond divalent, the gap in r²SCAN was typically 45 to 65% narrower than HSE06's, which may itself be too wide."], "values": {"formation_energy_eV_per_atom": -2.002, "energy_above_hull_meV_per_atom": 0, "cohesive_energy_eV_per_atom": 4.43, "band_gap_eV": 1.07, "gap_is_direct": false, "least_direct_gap_eV": 1.09, "density_g_per_cm3": 5.31, "volume_Å3_per_atom": 13.84, "magnetic_order": "none", "dimensions_of_bonding": 3, "is_polar": false, "nearest_neighbours_Å": {"Ag–O": 2.01, "Li–O": 2.03, "Sr–O": 2.64}, "neighbours": {"Li": "4 O at 2.03 Å [LiO₄ square]", "Ag": "4 O at 2.01 Å [AgO₄ square]", "Sr": "8 O at 2.64 Å [SrO₈ cube]", "O": "1 Ag at 2.01 Å, 1 Li at 2.03 Å and 4 Sr at 2.64 Å"}, "shortest_distances_of_other_pairs_Å": {"Li–Sr": 3.32, "Ag–Sr": 3.32, "Li–Li": 3.39, "Ag–Ag": 3.39, "Sr–Sr": 3.39}, "lowest_mixture_of_other_formulas": [{"formula": "Sr5Ag2O8", "space_group": "I4/mmm", "share_of_atoms": 0.625, "formation_energy_eV_per_atom": -2.12, "structure_is_by_analogy": true}, {"formula": "Li3AgO3", "space_group": "P4_2/mnm", "share_of_atoms": 0.292, "formation_energy_eV_per_atom": -1.434, "structure_is_by_analogy": true}, {"formula": "SrO", "space_group": "Fm-3m", "share_of_atoms": 0.083, "formation_energy_eV_per_atom": -2.976, "structure_is_from": "the Materials Project"}], "energy_above_that_mixture_meV_per_atom": -10}, "structure": {"cell": {"a": 5.711, "c": 3.395}, "sites": [["Li", "1a", 0, 0, 0], ["Ag", "1c", 0.5, 0.5, 0], ["Sr", "2e", 0, 0.5, 0.5], ["O", "4j", 0.2514, 0.2514, 0]], "relaxed_in": "r²SCAN", "before_relaxation": {"source": "a calculated one, made by putting other elements into a structure from the Materials Project or the Crystallography Open Database and relaxing it with the learned potential PET-OMat", "space_group": "P4/mmm", "cell": {"a": 5.762, "c": 3.453}, "sites": [["Li", "1a", 0, 0, 0], ["Ag", "1c", 0.5, 0.5, 0], ["Sr", "2e", 0, 0.5, 0.5], ["O", "4j", 0.2511, 0.2511, 0]]}}, "notes_on_the_results": {"notes": ["Through its 4 O, Li shares edges with 8 Sr, and corners with 4 Ag. Through its 4 O, Ag shares edges with 8 Sr, and corners with 4 Li. Through its 8 O, Sr shares faces with 2 Sr, edges with 4 Li, 4 Ag and 4 Sr, and corners with 8 Sr.", "The relaxed crystal is itself among the listed phases, one from our own calculations.", "No lower state came from starting with parallel or opposed spins.", "The band gap is indirect, from Z to M. The least direct gap lies at M."]}, "run_times": {"relaxation_and_ground_state": ["r²SCAN single point, 5 runs: from 5 s (8 atoms, 48 k-points, light settings) to 11 s (8 atoms, 80 k-points, spin-polarised) on 4 vCPUs (Intel Xeon), summing to 39 s.", "r²SCAN relaxation (8 atoms, 80 k-points, 5 steps): 9 s on 4 vCPUs (Intel Xeon).", "r²SCAN single point with band energies, 2 runs (8 atoms, 80 k-points): 5 s (bands at 12 k-points) and 7 s (bands at 75 k-points) on 4 vCPUs (Intel Xeon).", "Together these used 4.0 vCPU-minutes."]}}